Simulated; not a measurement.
{"formula": "SnNb5Se8", "space_group": "C2/m", "property": "plasma frequency and Fermi velocity", "method": {"name": "r²SCAN", "program": "The DFT code and BoltzTraP2 26.3.1", "known_error": "In our tests on 28 metals, its plasma frequencies missed the measured ones by 13% in the median and were mostly too high, most of all in the magnets Fe and FeSn, at 1.7 and 2.6 times the measured."}, "notes": ["BoltzTraP2 interpolated the bands from 1678 irreducible k-points. The sums over the Fermi surface are at 300 K, without spin–orbit coupling. The plasma frequency is Drude's, unscreened. All electrons are taken to have one mean free path λ, which isn't calculated. Correlations that make electrons heavier are left out."], "values": {"plasma_frequency_eV": 1.76, "rms_fermi_velocity_1e5_m_per_s": 2.63, "resistivity_times_mean_free_path_1e-16_ohm_m2": 47.7, "lowest_plasma_frequency_eV": 0.88, "highest_plasma_frequency_eV": 2.53, "resistivity_times_mean_free_path_along_best_axis_1e-16_ohm_m2": 25.3, "resistivity_times_mean_free_path_along_worst_axis_1e-16_ohm_m2": 153}, "structure": {"cell": {"a": 18.653, "b": 3.451, "c": 9.376, "beta": 103.19}, "sites": [["Sn", "2a", 0, 0, 0], ["Nb", "2d", 0, 0.5, 0.5], ["Nb", "4i", 0.1404, 0, 0.5015], ["Nb", "4i", 0.2128, 0, 0.8722], ["Se", "4i", 0.0691, 0, 0.6992], ["Se", "4i", 0.2597, 0, 0.3402], ["Se", "4i", 0.3493, 0, 0.9908], ["Se", "4i", 0.4146, 0, 0.6904]], "relaxed_in": "r²SCAN", "starting_structure": "a calculated one from the Materials Project"}, "ground_state": {"method": "r²SCAN", "program": "dft", "energy_above_hull_meV_per_atom": 115, "magnetic_order": "none"}, "notes_on_the_results": {"notes": ["The plasma frequency is 2.53 eV along b, 1.47 at 38° from the normal to the ab plane and 0.88 at 38° from a, with a root mean square of 1.76.", "The resistivity times λ is 25.3 × 10⁻¹⁶ Ω m² along b, 59.4 at 38° from the normal to the bc plane and 153 at 38° from c, with a harmonic mean of 47.7."]}, "run_times": {"this_property": ["r²SCAN single point with band energies, 9 runs (14 atoms, 192 k-points): from 16 s (bands at 88 k-points) to 46 s (bands at 644 k-points) on 16 vCPUs (AMD EPYC), summing to 4.6 min.", "BoltzTraP2, band interpolation and Boltzmann transport, 4 runs (14 atoms, 6 bands): from 2 s (88 irreducible k-points) to 11 s (1,678 irreducible k-points) on 4 vCPUs (AMD EPYC), summing to 20 s.", "Together these used 75 vCPU-minutes."]}}